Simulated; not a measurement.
{"formula": "Ni5Al3", "space_group": "Cmmm", "property": "Bader charges", "method": {"name": "r²SCAN, with Bader's analysis of the density", "program": "our DFT code", "known_error": "In our tests on over 100 crystals, our DFT code's and VASP's mean charges of an element differed by 0.01 e in the median, and by about 0.3 e at most, in perchlorates, where our DFT code's match a calculation with all the electrons."}, "notes": ["Sites are numbered by element in the order of the structure's list, and are given only where an element's atoms differ by 0.05 e or more.", "A Bader charge is not an oxidation state: in a salt it's usually smaller, and in an alloy it also counts how the atoms share the space.", "Our own script averages the atoms' charges, and gives any maximum of the density on a bond between two like atoms of a non-metal or metalloid to those atoms.", "Electrons between the atoms, as in an electride, count as an atom's unless the density has a maximum there."], "values": {"mean_charges_e": {"Ni": -1.17, "Al": 1.96}, "charges_of_unlike_sites_e": {"Ni1": -0.76, "Ni2": -1.13, "Ni3": -1.43}, "mean_basin_volumes_Å3": {"Ni": 14.9, "Al": 5.4}}, "structure": {"cell": {"a": 6.593, "b": 7.385, "c": 3.726}, "sites": [["Ni", "2a", 0, 0, 0], ["Ni", "4e", 0.25, 0.25, 0], ["Ni", "4h", 0.2765, 0, 0.5], ["Al", "2b", 0.5, 0, 0], ["Al", "4j", 0, 0.2206, 0.5]], "relaxed_in": "r²SCAN", "starting_structure": "a calculated one from the Materials Project"}, "ground_state": {"method": "r²SCAN", "program": "our DFT code", "energy_above_hull_meV_per_atom": 0, "magnetic_order": "none"}, "run_times": {"this_property": ["Our DFT code, r²SCAN single point with Bader charges (8 atoms, 1,000 k-points): 21 s on 4 vCPUs (AMD EPYC)."]}}